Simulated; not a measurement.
{"formula": "Na3DyBi2S6", "space_group": "C2/m", "property": "refractive index and optical absorption", "method": {"name": "r²SCAN by independent particles, moved to HSE06's gap, without excitons, local fields, phonons or spin–orbit coupling", "program": "Our DFT code (and our DFT code for the ground state's spin–orbit coupling)", "known_error": "We have no test with 4f electrons held in the core, and in our tests on 54 other crystals with direct gaps over 1.2 eV, it missed the refractive index measured below the gap by 3% on average."}, "notes": ["If p, d or f levels of Bi form a band edge, spin–orbit coupling mixes them, which can brighten a weak or forbidden transition, though not one that parity forbids. The 4f electrons of Dy are held in the core, so every transition from or to them is missing, and the real crystal can absorb light below these onsets.", "The onsets share the error of HSE06's gap. In our tests on 56 compounds of Tl, Pb or Bi, HSE06 without spin–orbit coupling missed the measured gap by 0.5 eV on average, and was usually too wide.", "Coordinates of k are in the reciprocal axes of the conventional cell.", "The remaining notes are on the crystal's structure and ground state.", "Dy is calculated as trivalent, with its 4f electrons held in the core, so their moment and levels are left out. Its PAW file is pslibrary's, regenerated with an added f projector that was set by agreement with VASP.", "Without spin–orbit coupling, the gap in r²SCAN of a compound of Pb, Bi or Po can be far wider than the real one, as it is in PbTe and Bi₂Te₃.", "With spin–orbit coupling a gap in r²SCAN is usually too narrow, so it needn't be nearer the real one than the gap without."], "values": {"refractive_index_at_long_wavelengths": 2.63, "electronic_permittivity": 6.93, "refractive_index_at_589_nm": 2.86, "refractive_index_at_589_nm_by_polarisation": {"perpendicular to the ab plane": 2.67, "along a": 2.95, "along b": 2.96}, "birefringence_at_long_wavelengths": 0.209, "birefringence_at_589_nm": 0.285, "abbe_number": 9.0, "onset_of_direct_absorption_at_1_per_μm_eV": 3.29, "onset_above_band_gap_eV": 0.52, "onset_of_direct_absorption_at_10_per_μm_eV": 3.39, "direct_absorption_at_589_nm_per_μm": 0, "efficiency_of_an_ideal_solar_cell_0.5_μm_thick_by_direct_absorption_percent": 2.3}, "structure": {"cell": {"a": 6.979, "b": 12.09, "c": 7.068, "beta": 109.22}, "sites": [["Na", "2a", 0, 0, 0], ["Na", "4g", 0, 0.3293, 0], ["Dy", "2d", 0, 0.5, 0.5], ["Bi", "4h", 0, 0.1661, 0.5], ["S", "4i", 0.2525, 0, 0.7347], ["S", "8j", 0.241, 0.3372, 0.7344]], "relaxed_in": "r²SCAN", "starting_structure": "a calculated one from the Alexandria database"}, "ground_state": {"method": "r²SCAN", "program": "Our DFT code, and our DFT code for spin–orbit coupling", "energy_above_hull_meV_per_atom": 0, "magnetic_order_without_4f_moments": "none"}, "notes_on_the_results": {"notes": ["Every transition is moved up by 0.33 eV, which makes the least direct gap 2.96 eV, as in HSE06. The band gap in HSE06 is 2.77 eV, and without phonons nothing is absorbed between the two.", "The transition across r²SCAN's least direct gap, at a point near k = (0.06, 0, 0.19), is weak: its Kane energy 2|p|²/m is 0.07 eV, as a mean over polarisations. The first transition at that point whose mean Kane energy is 1 eV or more lies 1.03 eV higher.", "Direct absorption that is under 1 per μm, but can still matter in a thick piece, begins at the least direct gap of 2.96 eV.", "The polarisations' onsets lie close together: their spread, from where one reaches 1 per μm to where all do, is 0.06 eV.", "Up to 10 eV, the mean ε₂, smoothed by 0.1 eV, has peaks of 17 at 4.6 eV and 6.5 at 7.4 eV.", "The mean indices, the absorption, its onsets and the efficiency are from n and k averaged over the three principal polarisations, whose permittivities are the eigenvalues of the complex tensor. The electronic permittivity is the mean of those eigenvalues in the static limit, and so needn't be the mean index squared.", "Sunlight (AM1.5G) offers 3.4 mA/cm² above the band gap of 2.77 eV, of which a film 500 nm thick on a mirror, with no reflection at its front, absorbs 1.0 by direct transitions. With only the radiative loss of a perfect absorber with that gap, a film's efficiency would be 2.3%.", "Spin–orbit coupling, which is left out, narrows the least direct gap by an estimated 0.64 eV, and may move the onsets by as much. The Abbe number would be lower, with the edge so near to blue light. A solar cell's efficiency could be far from this one. That estimate is from r²SCAN's gaps with and without the coupling, in our DFT code.", "The remaining notes are on the crystal's structure and ground state.", "The earlier builds can't add it with PAW files that hold 4f electrons in the core. The two runs' gaps are 1.81 eV with the coupling and 2.45 eV without it, and the gap that is given adds that change to the ground state's own."]}, "run_times": {"this_property": ["Our DFT code, HSE06 single point with band energies (12 atoms, 36 k-points, bands at 8 k-points): 2.2 min on 16 vCPUs (Intel Xeon).", "Our DFT code, r²SCAN single point with independent-particle optics (12 atoms, 4×4×4 k-mesh, 110 bands, k·p interpolation between the k-points): 1.8 min on 4 vCPUs (Intel Xeon).", "Our DFT code, r²SCAN single point with independent-particle optics (12 atoms, 4×4×4 k-mesh, 1 k-point for the optics, 29 empty bands): 35 s on 4 vCPUs (Intel Xeon).", "Together these used 44 vCPU-minutes."]}}